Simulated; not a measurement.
{"formula": "NbS3", "space_group": "P2_1/c", "property": "point defect", "of": {"defect": "S vacancy", "site": ["S", "4e", 0.3763, 0.1646, 0.5928]}, "method": {"name": "r²SCAN+rVV10 supercell at one k-point, searched from several starting structures in PBEsol, corrected for its size, and set against HSE06's band edges", "program": "VASP 6.6.1, with our DFT code for the band edges and the permittivity, and pydefect 0.10.1 for the correction", "known_error": "Seven anion vacancies' levels were 0.6 eV from measured ones on average; formation energies were 0.5 eV off for Schottky and Frenkel pairs, nearly all in halides, and a like calculation of neutral oxygen vacancies was 0.8 eV off."}, "caution": "Some of these results are doubtful; see the notes after them.", "structure": {"cell": {"a": 6.755, "b": 4.995, "c": 18.222, "beta": 90.07}, "sites": [["Nb", "4e", 0.0973, 0.1346, 0.1723], ["Nb", "4e", 0.3508, 0.6351, 0.3231], ["S", "4e", 0.1144, 0.6348, 0.2184], ["S", "4e", 0.1328, 0.0729, 0.9184], ["S", "4e", 0.1324, 0.6701, 0.9219], ["S", "4e", 0.3661, 0.135, 0.272], ["S", "4e", 0.3763, 0.1646, 0.5928], ["S", "4e", 0.3772, 0.5673, 0.5937]], "relaxed_in": "r²SCAN+rVV10", "starting_structure": "a calculated one from the Open Quantum Materials Database"}, "values": {"host_band_gap_eV": 1.1, "stable_charges": [0], "further_charges_may_be_stable": true, "transition_levels": [], "formation_energy_with_fermi_level_at_valence_band_top_eV": {"0": 0.71}, "formation_energy_with_fermi_level_in_mid_gap_eV": 0.71, "growth_for_these_energies": {"favours_the_defect": "most", "chemical_potentials_from_elements_at_0_K_eV": {"S": -0.13}, "in_equilibrium_with": ["solid NbS₂ from the Materials Project"]}, "opposite_growth": {"chemical_potentials_from_elements_at_0_K_eV": {"S": -0.01}, "in_equilibrium_with": ["solid NbS₄ (structure by analogy)"], "adds_to_formation_energy_eV": 0.13}}, "ground_state": {"method": "r²SCAN+rVV10", "program": "our DFT code", "energy_above_hull_meV_per_atom": 21, "magnetic_order": "none"}, "notes_on_the_results": {"notes": ["Charges from +2 to −2 were calculated, in a supercell of 128 atoms whose images lie 12.1 Å apart. There, at one mean-value k-point, away from Γ, VASP relaxed nine defect structures with PBEsol, and then, with r²SCAN+rVV10, the best at each charge that the defect held. A relaxation stops, often at its first step in the second functional, once it is predicted to gain under 4 meV more in the first or 8 meV in the second, and that gain is counted. One that runs out of steps may have up to 50 meV left. The size correction (after Kumagai and Oba) uses a static permittivity of 6.5 to 13.2 by axis. Of three sites it is on the one that is lowest at a charge of 0, by 0.13 and 2.22 eV in PBEsol. Its other charges were started only there, and on another site its levels may differ. Of the six sites that S has, only three were calculated.", "Aligned by the mean electrostatic potential, HSE06's valence-band top lies 0.36 eV below r²SCAN+rVV10's, and its conduction-band bottom 0.28 eV above r²SCAN+rVV10's, whose gap is 0.46 eV with the supercell's settings. Unless it is said below, a deep level stays put while those edges move, so its depth changes by that edge's shift.", "The defect seems to be neutral at every Fermi level, with no level in the gap.", "At a charge of 0, its nearest S (at first 2.01 Å away) moves about 0.5 Å inwards.", "A separate search, for the crystal's doping limits, found this defect lower, with a formation energy at the valence-band top of −0.81 eV at a charge of +4, −0.04 eV at +2 and 0.46 eV at +1, though perhaps on another site. So a stable charge or a level may be missing or wrong here.", "The remaining notes are on the crystal's structure and ground state.", "The crystal lies 21 meV per atom above another structure of this formula, one from the Materials Project in space group P2_1/m.", "In r²SCAN+rVV10, a gap as narrow as this crystal's is often half the real one, or less."]}, "run_times": {"this_property": ["Our DFT code, r²SCAN single point (32 atoms, 16 k-points): 17 s on 4 vCPUs (AMD EPYC).", "Our DFT code, r²SCAN single point (32 atoms, 60 k-points): 17 s on 16 vCPUs (AMD EPYC).", "Our DFT code, r²SCAN single point with band energies, 3 runs (32 atoms, 40 k-points): from 16 s (bands at 9 k-points) to 35 s (bands at 97 k-points) on 16 vCPUs (AMD EPYC), summing to 74 s.", "Our DFT code, HSE06 single point with band energies (32 atoms, 24 k-points, bands at 2 k-points): 5.5 min on 32 vCPUs (AMD EPYC).", "Our DFT code, r²SCAN single point with band energies (32 atoms, 36 k-points, bands at 4 k-points): 10 s on 16 vCPUs (AMD EPYC).", "Our DFT code, r²SCAN DFPT Γ-point phonons, permittivity and Born charges with their ground state (32 atoms, 60 k-points, further k-points of its own for the field's response): 9.7 min on 16 vCPUs (AMD EPYC).", "pydefect, finite-size charge corrections, 6 runs: 2 to 3 s each on 4 vCPUs (AMD EPYC), summing to 16 s.", "Its runs, timed or not, include those on the perfect crystal, and any on an element, but not those behind its hull of competing phases."]}}